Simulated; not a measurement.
{"formula": "TlTmS2", "space_group": "R-3m", "property": "surface energy and band edges", "of": {"face": "(1 0 -1 4)", "termination": "S, with TlTm at 0.21 Å beneath it as cut"}, "method": {"name": "r²SCAN+rVV10 on a slab, with HSE06 for the band edges that are marked so", "program": "our DFT code", "known_error": "In our tests on ten faces, ionisation energies were on average 0.4 eV off in HSE06 and 0.8 in r²SCAN, and up to 1.1 and 1.7 too low (MgO), and seven faces' affinities 0.3 and 0.4 eV off on average, and up to 0.9 and 1.2; the surface energy is untested."}, "notes": ["The cut breaks 5.8 Tl–S (3.20 Å) and 5.8 Tm–S (2.70 Å) bonds per nm², for the two new faces together.", "The band edges leave out the 4f levels of Tm, which may really lie in the gap and set the ionisation energy or the affinity.", "The slab is bare and stoichiometric. A learned potential (PET-OMat) chose its cut and starting positions, from which r²SCAN+rVV10 relaxed it, with its middle held. A reconstruction may have been missed.", "The remaining notes are on the crystal's structure and ground state.", "Tm is calculated as trivalent, with its 4f electrons held in the core, so their moment and levels are left out. Its PAW file is pslibrary's, regenerated with an added f projector that was set by agreement with VASP.", "Tm's empty 4f level may really lie below the conduction band, and narrow the gap.", "The gap in r²SCAN+rVV10 is typically 20 to 30% too narrow, by our tests.", "With spin–orbit coupling a gap in r²SCAN+rVV10 is usually too narrow, so it needn't be nearer the real one than the gap without.", "The ground state's values with spin–orbit coupling are our DFT code's without it, plus the changes that VASP finds in r²SCAN, since our DFT code can't add it with our PAW files that hold 4f electrons in the core."], "caution": "The crystal's structure or ground state is in some doubt; see the notes after the results.", "structure": {"cell": {"a": 3.925, "c": 22.396}, "sites": [["Tl", "3a", 0, 0, 0], ["Tm", "3b", 0, 0, 0.5], ["S", "6c", 0, 0, 0.2323]], "relaxed_in": "r²SCAN+rVV10", "starting_structure": "a calculated one from the Materials Project", "slab": {"atoms": 28, "thickness_A": 20.3, "surface_cell": {"a": 3.92, "b": 8.73, "gamma": 90.0}}}, "values": {"surface_energy_J_per_m2": 0.58, "ionisation_energy_eV": 4.36, "electron_affinity_eV": 2.83, "ionisation_energy_hse06_eV": 4.47, "electron_affinity_hse06_eV": 2.62, "gap_at_face_eV": 1.53, "tensile_surface_stress_averaged_over_directions_N_per_m": 0.5, "outer_atoms_move_out_from_slab_middle_A": {"S": -0.08}}, "ground_state": {"method": "r²SCAN+rVV10", "program": "our DFT code", "energy_above_hull_meV_per_atom": 0, "magnetic_order_without_4f_moments": "none"}, "notes_on_the_results": {"notes": ["The values leave out spin–orbit coupling, which takes the crystal's gap from 1.53 to 1.41 eV, and can move both band edges.", "The remaining notes are on the crystal's structure and ground state.", "The ground state's band edges weren't searched for again with spin–orbit coupling, so its gap with that may be too wide."]}, "run_times": {"this_property": ["The learned potential PET-OMat, first guess at the structure, which DFT may not use (4 atoms): 7 s on 4 vCPUs (Intel Xeon).", "The learned potential PET-OMat, screening and relaxations of candidate slabs, 3 runs (at most 128 atoms): from 26 s (1 face) to 2.7 min (13 faces) on 16 vCPUs, summing to 3.7 min.", "Our DFT code, r²SCAN+rVV10 relaxation in a fixed cell, 6 runs (cell with vacuum): from 12 s (16 atoms, 15 k-points, 5 steps) to 39 s (40 atoms, 10 k-points, 7 steps) on 16 vCPUs (AMD EPYC), summing to 2.0 min.", "Our DFT code, r²SCAN+rVV10 single point, 7 runs: from 9 s (4 atoms, 162 k-points) to 36 s (28 atoms, 4 k-points, cell with vacuum) on 4 vCPUs (AMD EPYC), summing to 2.4 min.", "Our DFT code, r²SCAN+rVV10 single point, 5 runs (cell with vacuum): from 7 s (24 atoms, 18 k-points) to 24 s (40 atoms, 12 k-points) on 16 vCPUs (AMD EPYC), summing to 68 s.", "Our DFT code, r²SCAN+rVV10 single point with band energies, 3 runs (cell with vacuum): from 20 s (24 atoms, 18 k-points, bands at 26 k-points) to 39 s (40 atoms, 12 k-points, bands at 21 k-points) on 16 vCPUs (AMD EPYC), summing to 88 s.", "Our DFT code, r²SCAN+rVV10 single point with band energies, 2 runs (4 atoms, bands at 1 k-point): 5 s (81 k-points) and 6 s (100 k-points) on 4 vCPUs (AMD EPYC).", "Our DFT code, HSE06 single point with band energies, 2 runs (4 atoms, 100 k-points): 17 s (bands at 1 k-point) and 26 s (bands at 3 k-points) on 16 vCPUs (AMD EPYC).", "Our DFT code, HSE06 single point, 3 runs (cell with vacuum): from 2.3 min (16 atoms, 8 k-points) to 6.3 min (28 atoms, 4 k-points) on 16 vCPUs (AMD EPYC), summing to 13 min.", "Together these used 6.0 vCPU-hours.", "These runs were for 3 cuts of its faces together."]}}